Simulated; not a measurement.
{"material": "A free film of rock salt (Fm-3m) MgO with (110) faces, 10 layers of cations thick, in a 2×2 cell, at its crystal's own lattice, with 7 × (H2O taken up) on each face of the cell", "series": ["A free film of rock salt (Fm-3m) MgO with (110) faces, 10 layers of cations thick, in a 2×2 cell, at its crystal's own lattice, with n × (H2O taken up) on each face of the cell. What changes is the number n.", "A free film of rock salt (Fm-3m) MgO with (110) faces, 10 layers of cations thick, in a 2×2 cell, at its crystal's own lattice, with both faces ended alike. What changes is the ending."], "method": "Plane-wave PAW DFT in VASP 6.6.1, with static nuclei and a 600 eV cutoff, on a neutral periodic film of Mg40O54H28 with 14 Å of vacuum and a dipole correction. It was cut from the crystal's r²SCAN+rVV10 structure (indexed on a cell of 4.187, 4.187 and 4.187 Å at 90.0°, 90.0° and 90.0°), with a face of 5.921 × 8.374 Å at 90.0°. Energies are on a 3×1 k-mesh that is shifted off Γ. Levels are on a 3×2 one with Γ, which can miss a band's edge, and so are HSE06's energies, as differences from r²SCAN+rVV10's. One-shot HSE06 is HSE06's energy and levels on r²SCAN+rVV10's orbitals, without self-consistency. There is no vibrational energy, substrate or electrode. The learned potential PET-MAD, with an electrostatic term of ours, relaxed 890 arrangements of a face on 1 cut of the crystal, with the inside held, and then 48 whole films. With its steps, r²SCAN+rVV10 relaxed 3 structures, and this is the lowest that keeps the phase. The others ended +0.00 and +0.00 eV from it. No larger cell was searched, and no other phase unless the film fell into it. Its cations were cut only as they can be in the face's smallest cell. Every atom was free, with no symmetry. The other functionals' values are single points on that structure and on its crystal's. By our own marks, a film keeps its phase if at most a twentieth of its middle layers' bonds break, as few are new, and as vectors they lie within 0.35 Å of the crystal's on average. A bond that moves by over 1.2 Å counts as broken.", "known_errors": ["r²SCAN+rVV10's adsorption energies of water, with no vibrations, against 10 heats measured on oxides' powders: 39% off on average (our mark is 25%), and 10 are too large in size; the changes between them are 59% off (mark 50%), and 26 of 33 go the right way. This missed our marks.", "r²SCAN+rVV10's adsorption energies of water and ammonia, with no vibrations, against 6 from thermal desorption off single faces of TiO2 and MgO: 24% off on average (our mark is 25%), and 5 are too large in size; the changes between them are 40% off (mark 50%), and 6 of 6 go the right way. This met our marks.", "r²SCAN+rVV10's surface energies with water, against 7 measured on powders: 62% off on average (our mark is 25%), and 0 are too large in size; the changes between them are 92% off (mark 50%), and 13 of 17 go the right way. This missed our marks.", "The crystals' ionisation energies in HSE06, one-shot or self-consistent, against 9 from photoemission on oxides and GaN: 7% off on average (our mark is 10%), and 3 are too large in size; the changes between them are 71% off (mark 50%), and 24 of 27 go the right way. This missed our marks.", "A search with twice the effort, from another seed, found a lower form, by over 0.02 J/m², in 3 of 34 films with an ending or moved ions that keep their phase. The largest gain was 0.09 J/m², or 8% of their mean surface energy.", "The records give the forms so found, but a film with no such start may have missed as much.", "With hydrogen on the faces, the levels depend on which of several nearly tied arrangements is lowest. In 33 of our first 94 watered films with several forms, those within 0.1 eV of each other differed by over 0.5 eV in the vacuum's step, and by up to 1.9 eV, or 30% of an ionisation energy.", "In PBEsol, Quantum ESPRESSO's energies for each area differ from VASP's by 1.1% on average, in 82 of our bare films.", "On average over the 12 of our bare MgO films that had both, one-shot HSE06 differs from self-consistent HSE06 by 0.3% in the energy for each area, +0.18 eV (+3.1%) in the ionisation energy and +0.05 eV (+1.3%) in the gap."], "doubts": ["Some of these results are doubtful; see the notes after them."], "thickness_at_the_crystal's_density_nm": 1.48, "r²SCAN+rVV10_phase": "Of the 144 bonds that its middle has as cut, it has broken 0, and it has made 0 new. As vectors they lie 0.01 Å from the crystal's. The coordination there is 6.0. So it keeps its phase.", "energies": {"about": "The film's energy over that of its crystal and the gases, for the area of its two faces, so it's their mean. The cell takes up 14 H2O, as free molecules at 0 K.", "surface_energy_J_per_m2": {"r²SCAN+rVV10": -1.201, "r²SCAN": -1.1, "PBEsol": -1.115, "LDA": -1.807, "one-shot HSE06": -0.809}, "the_compound's_usual_phase": "rock salt (Fm-3m)", "the_film's_energy_over_that_phase's_crystal_and_the_gases_meV_per_cation": {"r²SCAN+rVV10": -185.9, "r²SCAN": -170.3, "PBEsol": -172.5, "LDA": -279.6, "one-shot HSE06": -125.1}, "coverage": "14.12 × (H2O taken up) per nm²", "energy_of_the_change_from_the_bare_film_eV": {"for": "each (H2O taken up)", "r²SCAN+rVV10": -1.726, "r²SCAN": -1.6, "PBEsol": -1.538, "LDA": -1.926, "one-shot HSE06": -1.423, "methods_agree_on_the_sign": "yes"}}, "r²SCAN+rVV10_stress": {"about": "The film's stress beyond its crystal's, as the mean of its two faces. It's positive where a face would shrink, and x is along the cell's first axis.", "surface_stress_N_per_m": {"xx": -3.06, "yy": -2.54, "xy": -0.08}}, "levels_eV": {"the_top's_vacuum_over_the_bottom's": {"r²SCAN+rVV10": -0.01, "r²SCAN": -0.01, "PBEsol": -0.01, "LDA": -0.01}, "about_the_edges": "Against the vacuum beside each face. The film's own edges are its last filled and first empty levels, wherever in the film they lie. The crystal's edges are those of the bulk, placed by the mean potential at the middle layers' cations, so they leave out surface states and confinement.", "the_film's_own_edges": {"r²SCAN+rVV10": {"top": {"ionisation_energy": 6.95, "electron_affinity": 1.48}, "bottom": {"ionisation_energy": 6.96, "electron_affinity": 1.49}, "gap": 5.47}, "one-shot HSE06": {"top": {"ionisation_energy": 7.86, "electron_affinity": 1.32}, "bottom": {"ionisation_energy": 7.87, "electron_affinity": 1.33}, "gap": 6.53}}, "the_crystal's_edges": {"r²SCAN+rVV10": {"top": {"ionisation_energy": 7.12, "electron_affinity": 1.37}, "bottom": {"ionisation_energy": 7.13, "electron_affinity": 1.38}, "gap": 5.75}, "one-shot HSE06": {"top": {"ionisation_energy": 7.9, "electron_affinity": 1.3}, "bottom": {"ionisation_energy": 7.91, "electron_affinity": 1.31}, "gap": 6.6}}, "change_in_the_crystal's_ionisation_energy_from_the_bare_film_as_the_faces'_mean": {"r²SCAN+rVV10": 1.31, "one-shot HSE06": 1.31, "methods_agree_on_the_sign": "yes"}}, "r²SCAN+rVV10_structure": {"about": "Coordinations are Hoppe's effective ones, with their weighted bond lengths. An anion's charge is Bader's, with its hydrogens'. A face's anions are those down to 1.2 Å under its outer layer of cations.", "space_group_within_0.05_A": "P1", "its_cut_leaves_two_like_faces": true, "the_crystal": {"coordination": 6.0, "bond_A": 2.093, "bader_charge_e": 1.67, "anions": ["4 O on 6 cations at 2.09 Å, -1.67 e"]}, "layers_of_cations_from_the_top": {"coordination": [5.8, 6.0, 6.0, 6.0, 6.0, 6.0, 6.0, 6.0, 6.0, 5.8], "bond_A": [2.064, 2.066, 2.091, 2.094, 2.093, 2.093, 2.095, 2.091, 2.066, 2.064], "bader_charge_e": [1.68, 1.67, 1.67, 1.67, 1.67, 1.67, 1.67, 1.67, 1.67, 1.68]}, "spacings_between_them_A": [1.535, 1.459, 1.487, 1.478, 1.482, 1.478, 1.488, 1.46, 1.535], "their_changes_from_the_crystal's_percent": [3.7, -1.4, 0.5, -0.2, 0.1, -0.1, 0.5, -1.4, 3.7], "each_face's_anions_and_any_foreign_ones_inside": {"top": ["4 OH on 2 cations at 1.99 Å, -0.80 e", "4 OH on 4 cations at 2.07 Å, -0.86 e", "3 OH2 on 0 cations, -0.02 e"], "bottom": ["4 OH on 2 cations at 2.00 Å, -0.80 e", "4 OH on 4 cations at 2.07 Å, -0.86 e", "3 OH2 on 0 cations, -0.02 e"]}, "cell_A": [[5.921, 0.0, 0.0], [0.0, 8.374, 0.0], [0.0, 0.0, 33.7]], "fractional_positions": {"H": "0.4727 0.7300 0.7927; 0.9701 0.7283 0.7921; 0.3762 0.1553 0.7688; 0.6291 0.1534 0.7680; 0.6590 0.6361 0.7673; 0.1577 0.6348 0.7672; 0.2906 0.4153 0.7582; 0.2141 0.9356 0.7576; 0.7320 0.9255 0.7571; 0.7171 0.4098 0.7569; 0.0180 0.7528 0.7244; 0.5163 0.7521 0.7241; 0.5015 0.2501 0.7227; 0.0261 0.2385 0.7222; 0.7762 0.4884 0.2777; 0.2512 0.5000 0.2771; 0.2656 0.0020 0.2758; 0.7672 0.0026 0.2754; 0.4673 0.6598 0.2430; 0.4815 0.1754 0.2427; 0.9634 0.1856 0.2422; 0.0404 0.6653 0.2417; 0.9059 0.8844 0.2327; 0.4070 0.8859 0.2326; 0.3788 0.4033 0.2318; 0.1259 0.4051 0.2311; 0.7177 0.9776 0.2078; 0.2200 0.9796 0.2073", "O": "0.6191 0.7407 0.7803; 0.1139 0.7408 0.7789; 0.5041 0.2275 0.7750; 0.2475 0.4951 0.7390; 0.7426 0.4974 0.7389; 0.2428 0.0168 0.7378; 0.7478 0.0101 0.7377; 0.9998 0.7468 0.6956; 0.4989 0.7493 0.6952; 0.9996 0.2500 0.6940; 0.4976 0.2503 0.6935; 0.7483 0.5002 0.6536; 0.2475 0.5005 0.6535; 0.2475 0.9988 0.6532; 0.7481 0.9991 0.6532; 0.4979 0.7494 0.6101; 0.9977 0.7496 0.6101; 0.9977 0.2499 0.6098; 0.4979 0.2498 0.6096; 0.2477 0.4998 0.5658; 0.7478 0.4998 0.5658; 0.2477 0.9995 0.5657; 0.7477 0.9995 0.5657; 0.9976 0.7497 0.5220; 0.4976 0.7497 0.5220; 0.9976 0.2497 0.5219; 0.4976 0.2497 0.5219; 0.2475 0.4997 0.4780; 0.7475 0.4997 0.4780; 0.2475 0.9996 0.4779; 0.7475 0.9996 0.4779; 0.9975 0.2495 0.4341; 0.4976 0.2495 0.4341; 0.9975 0.7497 0.4341; 0.4976 0.7497 0.4341; 0.2478 0.4997 0.3903; 0.7475 0.4998 0.3900; 0.2477 0.9994 0.3898; 0.7475 0.9995 0.3898; 0.9973 0.2487 0.3467; 0.4978 0.2491 0.3467; 0.9973 0.7504 0.3463; 0.4981 0.7501 0.3463; 0.2473 0.5002 0.3064; 0.7493 0.4999 0.3058; 0.2486 0.9992 0.3046; 0.7494 0.9968 0.3043; 0.4975 0.2599 0.2621; 0.9924 0.2667 0.2620; 0.4924 0.7474 0.2610; 0.9973 0.7451 0.2608; 0.2537 0.4774 0.2249; 0.8616 0.9904 0.2210; 0.3665 0.9905 0.2197", "Mg": "0.9948 0.4967 0.6997; 0.4944 0.0010 0.6988; 0.9939 0.9995 0.6985; 0.4949 0.4994 0.6981; 0.7487 0.7498 0.6536; 0.2478 0.7498 0.6535; 0.7475 0.2494 0.6531; 0.2486 0.2495 0.6527; 0.9979 0.5001 0.6101; 0.4980 0.5000 0.6099; 0.4980 0.9992 0.6099; 0.9979 0.9994 0.6098; 0.2477 0.7496 0.5659; 0.7477 0.7496 0.5659; 0.7477 0.2497 0.5657; 0.2477 0.2497 0.5657; 0.9975 0.4998 0.5220; 0.4975 0.4998 0.5220; 0.4976 0.9996 0.5219; 0.9975 0.9995 0.5219; 0.2475 0.7497 0.4780; 0.7475 0.2496 0.4780; 0.7475 0.7497 0.4779; 0.2475 0.2496 0.4779; 0.9976 0.4997 0.4342; 0.4976 0.4997 0.4342; 0.9975 0.9996 0.4340; 0.4975 0.9996 0.4340; 0.7477 0.2494 0.3900; 0.2478 0.7500 0.3900; 0.2478 0.2492 0.3900; 0.7477 0.7500 0.3898; 0.9984 0.4994 0.3471; 0.4972 0.4993 0.3468; 0.9976 0.9997 0.3463; 0.4985 0.9997 0.3463; 0.2447 0.7493 0.3018; 0.7436 0.2494 0.3014; 0.2441 0.2509 0.3010; 0.7446 0.7467 0.3002"}}, "notes_on_the_results": {"doubts": ["Some of its molecules are on no cation, and can turn at little cost, so its levels and the vacuum's step are those of just one of many nearly tied arrangements."]}, "run_times": ["a search of the faces with the learned potential PET-MAD, 5 runs (20 to 122 atoms): 69 to 1,503 s each on 16 vCPUs (AMD EPYC).", "relaxations with the learned potential PET-MAD (122 atoms): 82 s on 8 vCPUs (Intel Xeon).", "a film's PBEsol single point in Quantum ESPRESSO (20 atoms): 116 s on 16 vCPUs (AMD EPYC).", "a crystal's PBEsol single point in Quantum ESPRESSO (2 atoms): 17 s on 8 vCPUs (AMD EPYC)."]}